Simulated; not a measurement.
{"series": "Hyperfine couplings: added H atoms in amorphous In–Ga–Zn oxides with In:Zn = 2:1", "what_changes": "Ga's share of the cations, and the rate of cooling where the members' names differ in it", "about": "These values are gathered from the members' own records, and the series may have further members that aren't given here. A pair of members is compared in the methods that have both. The methods disagree on it if two put it in opposite orders, each by more than any stated margin, and it's otherwise too close to tell if one is within that margin. Signs are counted likewise. A percentage is null where the mean size is within the margin. Agreement between methods doesn't show that they're right.", "quantities": [{"quantity": "the mean over a film of the standard deviation of the whole ESR pattern at charge 0 (with a neutral H atom or a hole on O), in mT", "methods_and_checks": ["Plane-wave PAW DFT in VASP 6.6.1, with the potentials In_d, Ga_d_GW, Zn, O and H, at 450 eV, in a periodic amorphous cell of about 72 metal atoms, made self-consistent at the one k-point (¼, ¼, ¼). Each run begins with a rough one in PBEsol, which in a charged cell gives a BRMIX warning, as it starts from neutral atoms. Every run is a single point at a structure that r²SCAN relaxed in our DFT code, in a cell that a learned potential had quenched. A defect's structure is a minimum from a search about one site. It needn't be the lowest there, nor its charge the stable one. The cell has one defect for about 100 O, and a uniform background cancels any charge. Its O are matched to the perfect film's by the least movement, which also names any vacant site, and a distance from the defect is from the nearest of that site and its H. r²SCAN and LAK are meta-GGAs, and HSE06 is a screened hybrid. A hyperfine coupling, as ESR or ENDOR sees it, is between the cell's one unpaired electron and a nucleus, with the atoms at rest, scalar relativity and no spin–orbit coupling. It has an isotropic (Fermi contact) part and a dipolar one, and its principal values include both. The core's polarisation is included for O, and left out for the metals. The nuclear g-factors are 5.586 for ¹H, −0.758 for ¹⁷O, 1.231 for ¹¹⁵In, 1.344 for ⁶⁹Ga and 0.350 for ⁶⁷Zn, from PySCF's table. An atom's spin is that within its own sphere, so the atoms' spins add up to less than one, and H's small sphere holds only about 37% of a neutral H atom's. The spread is the share of the atoms over which the spin lies, by the participation ratio of their spins' sizes. The pattern's standard deviation is that in field of all the ESR lines together, resolved splittings included, from the couplings of all the cell's In, Ga and H, taken as those isotopes, over all directions, at a g of 2 and in a much greater field. It isn't one line's width, and where one nucleus gives most of it, ESR may see separate lines. In, Ga and Zn count as bonded to O within 2.65, 2.35 and 2.5 Å, and to H within 2.45, 2.2 and 2.25, and H to O within 1.3. Such a form is almost never the stable one, and many sites have none. Of about 2,100, 99% lay over the mean of the two neighbouring charges in HSE06, and a neutral H atom by 1.7 to 3.2 eV. In eight small radicals in r²SCAN, each element's largest principal values were on average within 3% of those of PySCF with all electrons. In another, whose spin lies in a p orbital of O, r²SCAN's isotropic part there was 50% too large, and HSE06's 4%. At a Zn with spin in its d shell, the core's term that is left out can exceed the isotropic coupling. In six defects' cells in r²SCAN, four k-points moved the largest isotropic coupling by at most 3%, though in three the gap closed, so a larger cell, which wasn't tried, might not hold the electron so. LAK's and HSE06's values are at r²SCAN's structure, and would differ at their own. No second code has repeated a film. Against the largest principal values at ten nuclei, of interstitial Zn in ZnSe, H in CaF₂, muonium in MgO and the radicals ZnH, GaO and InO, HSE06's median miss was 5%, with eight within 30%, which passes our bars of 15% and three quarters. r²SCAN's was 5%, and LAK's 6%. But the only Ga and In among them, in GaO and InO, were 46 and 68% too small in HSE06, 30 and 44% in r²SCAN, and 10 and 12% in LAK. We found no measured coupling of a vacancy, or in a film. Sites with no such form, which can be most of them, give no value. Two sites that lead to one form count once, and a quantity is over those that have it in all its methods. The methods share their atoms, so they can agree on a difference that is only the sample's scatter."], "members": [{"member": "In:Ga:Zn = 2:0:1, cooled at 30 K/ps", "note": "Over 4 values, with a standard error of about 2.6. In 4, the form relaxes to another structure in HSE06, and ionises.", "r²SCAN": 21.0, "LAK": 20.4, "HSE06": 23.5}, {"member": "In:Ga:Zn = 2:1:1, cooled at 10 K/ps", "note": "Over 5 values, with a standard error of about 8.5. In 2, the form relaxes to another structure in HSE06, and ionises.", "r²SCAN": 28.3, "LAK": 26.7, "HSE06": 33.7}], "agreement": {"margin": 12.0, "all methods": {"on_each_member's_sign": {"agree": 2, "disagree": 0}, "on_each_pair's_order": {"agree": 0, "disagree": 0, "too_close_to_tell": 1}}, "LAK against r²SCAN": {"on_each_member's_sign": {"agree": 2, "disagree": 0}, "on_each_pair's_order": {"agree": 0, "disagree": 0, "too_close_to_tell": 1}, "mean_difference": -1.1, "mean_absolute_difference_as_percent_of_the_mean_size": 4.5, "mean_absolute_difference_in_changes_between_members_as_percent_of_their_mean_size": null}, "HSE06 against r²SCAN": {"on_each_member's_sign": {"agree": 2, "disagree": 0}, "on_each_pair's_order": {"agree": 0, "disagree": 0, "too_close_to_tell": 1}, "mean_difference": 3.95, "mean_absolute_difference_as_percent_of_the_mean_size": 16.0, "mean_absolute_difference_in_changes_between_members_as_percent_of_their_mean_size": null}}}, {"quantity": "the mean over a film of ¹H's isotropic coupling at an H that isn't a hydroxyl's at charge 0 (with a neutral H atom or a hole on O), in MHz", "methods_and_checks": ["Plane-wave PAW DFT in VASP 6.6.1, with the potentials In_d, Ga_d_GW, Zn, O and H, at 450 eV, in a periodic amorphous cell of about 72 metal atoms, made self-consistent at the one k-point (¼, ¼, ¼). Each run begins with a rough one in PBEsol, which in a charged cell gives a BRMIX warning, as it starts from neutral atoms. Every run is a single point at a structure that r²SCAN relaxed in our DFT code, in a cell that a learned potential had quenched. A defect's structure is a minimum from a search about one site. It needn't be the lowest there, nor its charge the stable one. The cell has one defect for about 100 O, and a uniform background cancels any charge. Its O are matched to the perfect film's by the least movement, which also names any vacant site, and a distance from the defect is from the nearest of that site and its H. r²SCAN and LAK are meta-GGAs, and HSE06 is a screened hybrid. A hyperfine coupling, as ESR or ENDOR sees it, is between the cell's one unpaired electron and a nucleus, with the atoms at rest, scalar relativity and no spin–orbit coupling. It has an isotropic (Fermi contact) part and a dipolar one, and its principal values include both. The core's polarisation is included for O, and left out for the metals. The nuclear g-factors are 5.586 for ¹H, −0.758 for ¹⁷O, 1.231 for ¹¹⁵In, 1.344 for ⁶⁹Ga and 0.350 for ⁶⁷Zn, from PySCF's table. An atom's spin is that within its own sphere, so the atoms' spins add up to less than one, and H's small sphere holds only about 37% of a neutral H atom's. The spread is the share of the atoms over which the spin lies, by the participation ratio of their spins' sizes. The pattern's standard deviation is that in field of all the ESR lines together, resolved splittings included, from the couplings of all the cell's In, Ga and H, taken as those isotopes, over all directions, at a g of 2 and in a much greater field. It isn't one line's width, and where one nucleus gives most of it, ESR may see separate lines. In, Ga and Zn count as bonded to O within 2.65, 2.35 and 2.5 Å, and to H within 2.45, 2.2 and 2.25, and H to O within 1.3. Such a form is almost never the stable one, and many sites have none. Of about 2,100, 99% lay over the mean of the two neighbouring charges in HSE06, and a neutral H atom by 1.7 to 3.2 eV. In eight small radicals in r²SCAN, each element's largest principal values were on average within 3% of those of PySCF with all electrons. In another, whose spin lies in a p orbital of O, r²SCAN's isotropic part there was 50% too large, and HSE06's 4%. At a Zn with spin in its d shell, the core's term that is left out can exceed the isotropic coupling. In six defects' cells in r²SCAN, four k-points moved the largest isotropic coupling by at most 3%, though in three the gap closed, so a larger cell, which wasn't tried, might not hold the electron so. LAK's and HSE06's values are at r²SCAN's structure, and would differ at their own. No second code has repeated a film. Against the largest principal values at ten nuclei, of interstitial Zn in ZnSe, H in CaF₂, muonium in MgO and the radicals ZnH, GaO and InO, HSE06's median miss was 5%, with eight within 30%, which passes our bars of 15% and three quarters. r²SCAN's was 5%, and LAK's 6%. But the only Ga and In among them, in GaO and InO, were 46 and 68% too small in HSE06, 30 and 44% in r²SCAN, and 10 and 12% in LAK. We found no measured coupling of a vacancy, or in a film. Sites with no such form, which can be most of them, give no value. Two sites that lead to one form count once, and a quantity is over those that have it in all its methods. The methods share their atoms, so they can agree on a difference that is only the sample's scatter."], "members": [{"member": "In:Ga:Zn = 2:0:1, cooled at 30 K/ps", "note": "Over 4 values, with a standard error of about 40. In 4, the form relaxes to another structure in HSE06, and ionises.", "r²SCAN": 835.0, "LAK": 823.0, "HSE06": 928.0}, {"member": "In:Ga:Zn = 2:1:1, cooled at 10 K/ps", "note": "Over 5 values, with a standard error of about 91. In 2, the form relaxes to another structure in HSE06, and ionises.", "r²SCAN": 789.0, "LAK": 768.0, "HSE06": 899.0}], "agreement": {"margin": 129.0, "all methods": {"on_each_member's_sign": {"agree": 2, "disagree": 0}, "on_each_pair's_order": {"agree": 0, "disagree": 0, "too_close_to_tell": 1}}, "LAK against r²SCAN": {"on_each_member's_sign": {"agree": 2, "disagree": 0}, "on_each_pair's_order": {"agree": 0, "disagree": 0, "too_close_to_tell": 1}, "mean_difference": -16.5, "mean_absolute_difference_as_percent_of_the_mean_size": 2.0, "mean_absolute_difference_in_changes_between_members_as_percent_of_their_mean_size": null}, "HSE06 against r²SCAN": {"on_each_member's_sign": {"agree": 2, "disagree": 0}, "on_each_pair's_order": {"agree": 0, "disagree": 0, "too_close_to_tell": 1}, "mean_difference": 102.0, "mean_absolute_difference_as_percent_of_the_mean_size": 12.5, "mean_absolute_difference_in_changes_between_members_as_percent_of_their_mean_size": null}}}]}